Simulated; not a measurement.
{"property": "binding energies and charge levels of a defect pair", "host": "β-Ga₂O₃", "formula": "Ga2O3", "space_group": "C2/m", "defect": "Al on a site of Ga next to Sn on a site of Ga", "symbol": "Al_Ga–Sn_Ga", "method": "The defects' values and the gaps are calculated by DFT, and not measured. The main ones are the hybrid HSE06's, with PBE0's and r²SCAN's beside them where those were obtained. The program is the DFT code, a plane-wave PAW code, at 420 eV, with one mean-value k-point in each supercell. In every functional the cell is held at r²SCAN's lattice, and the host's sites and the distances between them are r²SCAN's. At each charge r²SCAN relaxed many starts in the small cell (sites, bonds made or broken, spins and random moves), and the best of those in the main cell. HSE06 then relaxed the best few at the charges that might be stable, with further starts where a carrier might settle on one atom. PBE0, whose gap is wider, relaxed HSE06's lowest states again. Charged cells have Kumagai and Oba's correction (Phys. Rev. B 89, 195205), by our own code, with the static permittivity. Band edges are the perfect crystal's in the same functional, a hybrid's from a coarse mesh plus r²SCAN's change to a fine one, and they aren't shifted to the measured gap. As a check of the size, r²SCAN's lowest structures were relaxed again in the large cell. There is no spin–orbit coupling, dispersion term or vibrational energy. Each run's spin is collinear and fixed. Open shells with no net spin were tried only on dangling bonds in a covalent crystal, or where some moments had turned over by themselves. Holes on separate anions were mostly tried only with parallel spins, so their net spin is undecided.", "known_error": "Against 60 measured levels of pairs, most of them in Si and none a deep one in an oxide, this method's HSE06 missed by 0.09 eV on average and by at most 0.42, so close levels or spins may be in the wrong order, and 14 of the 60 came out metastable or at or beyond a band's edge. Against 18 measured binding energies HSE06 missed by 0.21 eV on average and by at most 0.74, nearly always binding too strongly. Other functionals' values weren't checked against measurements. Levels in wide-gap oxides and nitrides are probably less sure, since they move with the share of exact exchange. The large cell moved about 95% of r²SCAN's levels and bindings by 0.09 eV or less, though it tends to move a layered host's further. Searching 61 defects again, with three times the random moves, found a lower state in HSE06 for 5 of them, by 0.2 to 0.5 eV, and at 7 of 183 stable charges.", "definitions": "The two parts are nearest neighbours of their kinds of site, and an interstitial lies beside its partner or on an atom beside it. A binding energy is the separate parts' energy less the pair's, so it's positive where they attract. At a fixed charge the parts share it in the cheapest way that their counted states allow, which may leave a hole (h⁺) or an electron (e⁻) to the crystal. At a given Fermi level each has its own stable charge, and electrons come and go at that level. A neutral defect is the lowest of its neutral state and its charged ones with their carriers given to the crystal, at the band's edge or self-trapped. Each charge has the lowest sites, shape and spin that were found for it, so a level may join states on unlike sites. Levels are thermodynamic. Stable charges, structures and unlabelled values are HSE06's. A level at or just beyond an edge is of a localised state, and may lie inside the real gap, above all where HSE06's is too narrow. Another functional's values are for the same charges, from its own valence band, and may lie outside its own gap. They're left out where no such state was obtained in it, or its lowest isn't counted. A state isn't counted if a carrier has over 30% of its weight spread on the far half of the atoms, so shallow, hydrogen-like levels are missing, and such a donor or acceptor shows as charged across the gap. Nor is one in which the host breaks down at an extreme charge, by joining its anions with more holes than the parts bring or by further atoms leaving their sites, though most that have a milder charge's shape do count, as do most pairs with v_O at +2. Such states weren't searched in full. A state's energy is its cell's less the perfect cell's, with its electrons exchanged at the valence band's top and no reservoir for its atoms. Its nearest atoms are in Å from its middle. An atom's moment is the spin in its share of the cell, which can be a neighbour's dangling bond's. A small v is a vacancy.", "band_gap_eV": {"HSE06": 4.18, "PBE0": 4.9, "r2SCAN": 3.03}, "binding_energies": {"at_fixed_charge": [{"reaction": "Al_Ga(0) + Sn_Ga(+1) → Al_Ga–Sn_Ga(+1)", "binding_eV": {"HSE06": 0.01, "PBE0": 0.01, "r2SCAN": 0.01, "r2SCAN_in_the_large_cell": 0.0}}], "by_fermi_level_in_HSE06": [{"fermi_level": "the host's own trapped hole's", "reaction": "Al_Ga(0) + Sn_Ga(+1) → Al_Ga–Sn_Ga(+1)", "binding_eV": {"HSE06": 0.01}}, {"fermi_level": "mid-gap", "reaction": "Al_Ga(0) + Sn_Ga(+1) → Al_Ga–Sn_Ga(+1)", "binding_eV": {"HSE06": 0.01}}, {"fermi_level": "the conduction band's bottom", "reaction": "Al_Ga(0) + Sn_Ga(+1) → Al_Ga–Sn_Ga(+1)", "binding_eV": {"HSE06": 0.01}}], "between_neutral_defects_in_HSE06": {"binding_eV": {"HSE06": 0.01}, "with_their_carriers_in_the_crystal": ["Al_Ga–Sn_Ga(+1)", "Sn_Ga(+1)"]}}, "stable_charges_in_HSE06": [1], "charge_transition_levels": [], "parts_alone": {"Al_Ga": {"stable_charges_in_HSE06": [0], "charge_transition_levels": []}, "Sn_Ga": {"stable_charges_in_HSE06": [1], "charge_transition_levels": []}}, "states": [{"method": "HSE06", "charge": 1, "stable_for_fermi_levels_eV": [0.0, 4.18], "net_spin_μB": 0, "structure": "One Al lies on a 6-fold site of Ga, with 6 O at 1.86 to 2.06 Å. One Sn lies on a 6-fold site of Ga, with 6 O at 2.01 to 2.10 Å. Those two atoms are 3.09 Å apart.", "energy_eV": {"HSE06": 995.905}, "of_which_Kumagai_Oba_correction_eV": 0.188, "nearest_atoms": ["Al 0.00 1.54 0.01", "Sn 0.00 -1.54 -0.01", "O 0.33 2.96 -1.15", "O -1.85 1.48 -0.32", "O 0.32 0.07 -1.18", "O 1.85 1.46 0.64", "O -0.16 2.94 1.37", "O -1.98 -1.56 -0.37", "O 0.35 -3.13 -1.21", "O 1.95 -1.55 0.66", "O -0.17 0.02 1.39", "O -0.15 -3.08 1.41"], "next_state_found": {"method": "HSE06", "higher_by_eV": {"HSE06": 0.1}, "net_spin_μB": 0, "structure": "One Al lies on a 4-fold site of Ga, with 4 O at 1.75 to 1.79 Å. One Sn lies on a 6-fold site of Ga, with 6 O at 2.01 to 2.10 Å. Those two atoms are 3.34 Å apart."}}, {"method": "HSE06", "charge": 0, "stable_for_fermi_levels_eV": null, "net_spin_μB": 1, "structure": "One Al lies on a 6-fold site of Ga, with 6 O at 1.85 to 2.02 Å. One Sn lies on a 4-fold site of Ga, with 4 O at 1.99 to 2.05 Å. Those two atoms are 3.39 Å apart. Its largest moments, in μB, are 0.28 on Sn, 0.12 on O and 0.12 on O.", "energy_eV": {"HSE06": 1001.213}, "of_which_Kumagai_Oba_correction_eV": 0}], "search": {"charges_tried": [-1, 0, 1], "r2SCAN_relaxations_in_the_small_cell": 201, "r2SCAN_relaxations_in_the_main_cell": 15, "HSE06_relaxations": 3}, "host_crystal": {"lattice": "relaxed in r²SCAN", "primitive_cell_Å": ["0.0000 3.0389 0.0000", "-1.3883 0.0000 5.6397", "6.1273 -1.5195 0.0024"], "atoms_Å": ["Ga 0.7000 0.0000 1.6630", "Ga 4.0390 1.5195 3.9792", "Ga 3.9246 0.0000 1.0480", "Ga 0.8144 1.5195 4.5941", "O 1.1667 0.0000 3.4363", "O 3.5723 1.5195 2.2059", "O 2.0360 0.0000 0.3591", "O 2.7030 1.5195 5.2830", "O 5.0319 0.0000 4.2674", "O -0.2929 1.5195 1.3748"], "static_permittivity_in_r2SCAN_xx_yy_zz": [10.2, 10.4, 12.2], "supercells": {"small": {"atoms": 80, "nearest_image_Å": 9.5}, "main": {"atoms": 170, "nearest_image_Å": 12.6, "matrix": [[-2, -2, -1], [-4, 1, 0], [1, -1, -2]], "k_point": [0.23, -0.188, -0.083]}, "large": {"atoms": 340, "nearest_image_Å": 16.3}}}, "notes_on_the_results": {"notes_with_values_in_HSE06_unless_they_name_another_method": ["In HSE06 the host traps a hole by itself, 0.24 eV from the band's edge, so a further one that a defect holds no more than 0.05 eV deeper isn't counted."]}, "run_times": ["search of many r²SCAN relaxations, four at a time, in the small cell, 6 runs (80 atoms): 776 to 1,125 s each on 16 vCPUs (AMD EPYC).", "r²SCAN relaxation, in the main cell, 16 runs: 52 to 189 s each on 8 vCPUs (AMD EPYC, Intel Xeon).", "HSE06 band edges, in the primitive cell (10 atoms): 16 s on 32 vCPUs (AMD EPYC).", "r²SCAN band edges, in the primitive cell, 2 runs (10 atoms): 4 to 44 s each on 32 vCPUs (AMD EPYC).", "HSE06 relaxation, in the main cell, 4 runs: 7 to 16 s each on one H100.", "r²SCAN relaxation, in the large cell: 58 s on 32 vCPUs (AMD EPYC).", "r²SCAN relaxation, in the large cell: 6 s on one H100.", "PBE0 relaxation, in the main cell, 2 runs: 6 to 7 s each on one H100.", "PBE0 band edges, in the primitive cell (10 atoms): 13 s on 32 vCPUs (AMD EPYC)."]}